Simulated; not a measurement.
{"formula": "La3Ni2Ag2Si4", "space_group": "Immm", "property": "optical response and colour of a metal", "method": {"name": "r²SCAN", "program": "dft", "known_error": "In our tests on 21 metals, its reflectance near 633 nm missed the measured one by 4 percentage points in the median, but by 19 to 28 in copper, TiN and AuAl₂, and in an earlier test by 38 in VN."}, "notes": ["The spectrum is that of independent particles, without local fields or spin–orbit coupling. The free electrons' damping isn't calculated, but taken as 0.1 eV. The transitions between bands are smeared by 0.1 eV, and their lifetimes, which would smooth peaks and dips, are left out.", "A reflectance is a flat surface's at normal incidence, and the colour is that of its mirror reflection in daylight. They and ε are means over polarisations. The film is free-standing and has that mean ε, and the sunlight is AM1.5G. The sphere is far smaller than the wavelength, and a value for a range is a mean over photon energy.", "r²SCAN misplaces the f levels of La, so the transitions from or to them are unreliable.", "The lowest plasmon is taken as the first energy at which ε₁ rises through zero with an ε₂ under 2, or under 5 if that zero is sharp. The strongest peak of energy loss can lie far higher. Over 8 eV ε₁ often grazes zero, so the plasmon can be many eV wide, and another zero could have counted. Its energy hasn't been tested against measurement."], "values": {"unscreened_plasma_energy_of_free_electrons_eV": 3.3, "least_unscreened_plasma_energy_over_polarisations_eV": 2.52, "polarisation_of_plasmon_and_onset": "along a", "lowest_plasmon_eV": 13.86, "interband_onset_eV": null, "reflectance_percent": {"450 nm": 40, "550 nm": 43, "633 nm": 40, "650 nm": 40}, "permittivity_at_633_nm": {"ε1": 4.6, "ε2": 12}, "interband_ε2": {"0.5 eV": 53, "0.75 eV": 36, "1 eV": 23, "1.25 eV": 19, "1.5 eV": 13, "2 eV": 12, "3 eV": 10, "5 eV": 7.8}, "colour_CIELAB": {"L*": 71, "a*": -2, "b*": 3, "C*": 3}, "sunlight_absorbed_by_an_opaque_piece_percent": 50, "daylight_through_a_10_nm_film_percent": 34, "width_of_hyperbolic_range_eV": 0.0, "absorption_of_a_small_sphere_in_water_um2_per_um3": {"400 to 700 nm": 17, "700 to 1350 nm": 8.7}, "mean_interband_ε2_from_800_to_2500_nm": 27}, "structure": {"cell": {"a": 4.203, "b": 4.281, "c": 24.644}, "sites": [["La", "2a", 0, 0, 0], ["La", "4j", 0.5, 0, 0.3434], ["Ni", "4i", 0, 0, 0.2493], ["Ag", "4j", 0.5, 0, 0.1017], ["Si", "4i", 0, 0, 0.4516], ["Si", "4j", 0.5, 0, 0.207]], "relaxed_in": "r²SCAN", "starting_structure": "a calculated one from the Open Quantum Materials Database"}, "ground_state": {"method": "r²SCAN", "program": "dft", "energy_above_hull_meV_per_atom": 41, "magnetic_order": "none"}, "notes_on_the_results": {"notes": ["The free electrons' plasma energy is 3.30 eV (3.7 along a, 3.6 along b and 2.5 along c). The plasmon is given for light polarised along a, where the crystal conducts best. That polarisation's ε₁ first rises through zero at 1.26 eV, but with an ε₂ of 10 that is too damped to count as a plasmon. The lowest zero that is sharp, or has little loss, is the plasmon at 13.86 eV.", "For light polarised along a, the ε₂ of the transitions between bands is already over 1 at 0.3 eV, the lowest energy that is looked at, so no onset is given. A clear window, in which it stays under 1 just above the plasmon, is looked for only where the plasmon lies under 5 eV.", "At 633 nm, depending on the polarisation, it reflects 40% along a, 42% along b and 38% along c, a contrast of 4 points.", "The absorption of a small sphere of it in water has no strong, clear peak between 0.5 and 5 eV, but rises to 57 μm² per μm³ by 5 eV. The sphere's plasmon needs ε₁ near −3.5 and a small ε₂.", "From 1.27 eV to 1.81 eV, ε₁ is negative for one polarisation and positive for another, and that is the widest of several such stretches. But to count as hyperbolic it has to be larger in size than ε₂ in both, and no such range is 0.05 eV wide. Within that stretch it comes nearest at 1.69 eV, where ε is 4.8 + 10i along a, 2.9 + 14i along b and −4.6 + 9.7i along c."]}, "run_times": {"this_property": ["r²SCAN single point with independent-particle optics (11 atoms, 280 k-points, 174 bands, k·p interpolation between the k-points): 3.0 min on 4 vCPUs (AMD EPYC)."]}}